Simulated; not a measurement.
{"formula": "Bi2Te3", "space_group": "R-3m", "property": "a dopant's or impurity's charge states, levels and formation energy", "of": {"defect": "interstitial P"}, "series": ["Guests between the atoms in Bi2Te3 (R-3m)", "P between the atoms in different crystals"], "results": {"r²SCAN+rVV10": {"method": {"name": "r²SCAN+rVV10 supercell at one k-point, searched from several starting structures in PBEsol, corrected for its size, and set against HSE06's band edges, with the energies of the states that are stable or nearly so from a larger supercell of 95 atoms at four k-points", "program": "VASP 6.6.1 for the supercells and the alignment of the band edges, and our DFT code for the host's permittivities, gap in HSE06 and competing phases, with our own scripts for the search, the relaxations and the size correction", "known_error": "As it's run here, against 10 measured levels of interstitials (all in Si or Ge), this method was 0.08 eV off on average, or 7% of the gap (18% at worst), where guessing mid-gap is 27% off. Any that it didn't find in the gap (2) count as at its edge. That passed our mark. For impurities of all sorts it missed our pass mark in Ge, since it lacked over a fifth of the levels and it often mistook the change from one guest to another: 29 levels were 24% of the gap off on average, and mostly too high. The tests of the method as it's run here weren't blind: the calculation, and our rules for which values count, were refined after results on those cases had been seen, though nothing was fitted to them. Formation energies were checked only for 8 interstitial 3d metals in Si, and were 0.43 eV (16%) from measured ones on average, and mostly too low.", "formation_energies": "They are VASP's, all lowered by 0.05 eV, which is our DFT code's difference from it on single points at a charge of +3, each with its own elements. That is because VASP's PAW files here are lighter."}, "values": {"host_band_gap_in_HSE06_eV": 0.84, "stable_charges": [3, -1], "further_charges_may_be_stable": true, "transition_levels": [{"charges": "+3/-1", "above_valence_band_eV": 0.48, "below_conduction_band_eV": 0.36}], "formation_energy_with_fermi_level_at_valence_band_top_eV": {"+3": 0.7, "+2": 1.32, "+1": 1.76, "0": 2.21, "-1": 2.64}, "formation_energy_with_fermi_level_in_mid_gap_eV": 1.97, "growth_for_these_energies": {"favours_the_defect": "most", "chemical_potentials_from_elements_at_0_K_eV": {"P": 0.0}, "in_equilibrium_with": ["elemental P"]}, "capture_of_a_carrier": {"check_of_the_relaxation_energy": {"method": "r²SCAN+rVV10 in VASP, on its own structures, corrected for each cell's size", "in_the_first_supercell_at_one_k_point_eV": 0.1, "in_95_atoms_with_four_k_points_eV": 0.09}, "charge_before": -1, "captures": "hole", "zero_phonon_line_eV": 0.43, "relaxation_energy_eV": 0.1, "mean_phonon_energy_meV": null, "huang_rhys_factor": null, "classical_barrier_to_nonradiative_capture_eV": null, "emission_peak_if_radiative_eV": 0.33, "emission_width_at_300_K_eV": 0.17}}, "bader_charges": {"method": "Bader's partition of r²SCAN+rVV10's density in our DFT code, on VASP's structures and spins, in units of e. They are usually much smaller than formal charges.", "by_the_cell's_charge": {"+3": {"guest": 0.02, "nearest_neighbours": [{"element": "Te", "count": 4, "in_the_perfect_crystal": -0.42}]}, "−1": {"guest": -0.53, "nearest_neighbours": [{"element": "Bi", "count": 2, "mean_charge": 0.72, "in_the_perfect_crystal": 0.74}, {"element": "Te", "count": 1, "mean_charge": -0.18, "in_the_perfect_crystal": -0.42}]}}}, "second_code": {"method": "Our DFT code repeated the stable states in r²SCAN+rVV10 as single points on VASP's structures and spins, with its own PAW files and its own energies of the elements. It then searched each for a lower electronic state, with the spin free and the atoms held. The structures, the band edges, any change in a larger supercell and any hydrogen-like estimate are taken from the first calculation, so those aren't checked.", "levels_above_valence_band": {"(+3/−1)": {"VASP_eV": 0.48, "dft_eV": 0.48, "difference_as_percent_of_the_gap": 0.1}}, "formation_energy_from_the_elements_in_mid_gap": {"VASP_eV": 2.02, "dft_eV": 1.97, "difference_as_percent": -2.4}, "search_by_charge": {"+3": "It found no state more than 0.05 eV lower.", "−1": "It found no state more than 0.05 eV lower."}}}, "HSE06": {"method": {"name": "HSE06 supercell at one k-point, with the atoms relaxed from where r²SCAN+rVV10 left them after a search in PBEsol, and also from where the other hybrid did, and corrected for its size, with r²SCAN+rVV10's changes of energy in a larger supercell of 95 atoms at four k-points", "program": "Our DFT code, after the semilocal runs in VASP 6.6.1, with our own scripts for the search, the relaxations and the size correction", "known_error": "As it's run here, against 9 measured levels of interstitials (all in Si or Ge), this method was 0.13 eV off on average, or 12% of the gap (28% at worst), where guessing mid-gap is 26% off. Any that it didn't find in the gap (2) count as at its edge. That missed our pass mark, since it lacked over a fifth of the levels. It gave no value for 1 more. For impurities of all sorts it missed our pass mark in Ge, since it lacked over a fifth of the levels and it often mistook the change from one guest to another: 30 levels were 24% of the gap off on average, and mostly too high. The tests of the method as it's run here weren't blind: the calculation, and our rules for which values count, were refined after results on those cases had been seen, though nothing was fitted to them."}, "values": {"host_band_gap_eV": 0.86, "stable_charges": [3, -1], "further_charges_may_be_stable": true, "transition_levels": [{"charges": "+3/-1", "above_valence_band_eV": 0.49}]}}, "DD-RSH-CAM": {"method": {"name": "DD-RSH-CAM supercell at one k-point, with the atoms relaxed from where r²SCAN+rVV10 left them after a search in PBEsol, and also from where the other hybrid did, and corrected for its size, with r²SCAN+rVV10's changes of energy in a larger supercell of 95 atoms at four k-points", "program": "Our DFT code, after the semilocal runs in VASP 6.6.1, with our own scripts for the search, the relaxations and the size correction", "known_error": "As it's run here, against 9 measured levels of interstitials (all in Si or Ge), this method was 0.23 eV off on average, or 20% of the gap (54% at worst), and mostly too high, where guessing mid-gap is 26% off. Any that it didn't find in the gap (2) count as at its edge. That missed our pass mark, since it lacked over a fifth of the levels. It gave no value for 1 more. For impurities of all sorts it missed our pass mark in Ge, since it lacked over a fifth of the levels and it often mistook the change from one guest to another: 30 levels were 23% of the gap off on average, and mostly too high. The tests of the method as it's run here weren't blind: the calculation, and our rules for which values count, were refined after results on those cases had been seen, though nothing was fitted to them."}, "values": {"host_band_gap_eV": 0.7, "stable_charges": [3, -1], "further_charges_may_be_stable": true, "transition_levels": [{"charges": "+3/-1", "below_conduction_band_eV": 0.33}]}}}, "formation_energy_from_the_elements_in_mid_gap": {"about": "The guest comes from its element at 0 K, and any atom that it replaces returns to its own, so no compound limits their chemical potentials. The Fermi level is in the middle of HSE06's gap, and each method has its own lowest charge there. The elements have r²SCAN's structures and magnetic orders in each method, but for weak moments and moves worth under 0.05 eV, and any change that r²SCAN found in a larger supercell is added in each. Unless it's noted otherwise, the r²SCAN and rev-vdW-DF2 values are VASP's, shifted by our DFT code's difference from it on single points in r²SCAN. The HSE06 value comes from the same code and supercells as its levels, with no dispersion forces. The rev-vdW-DF2 value comes from single points in VASP on r²SCAN's structures and spins, at each charge within 0.5 eV of the lowest in r²SCAN. HSE06's and rev-vdW-DF2's formation energies haven't been checked against measurements.", "r²SCAN+rVV10": {"program": "VASP, shifted towards our DFT code", "charge": 3, "energy_eV": 1.97}, "HSE06": {"program": "our DFT code", "charge": 3, "energy_eV": 1.94, "by_charge_with_fermi_level_at_valence_band_top_eV": {"+3": 0.65, "−1": 2.63}}, "rev-vdW-DF2": {"program": "VASP, shifted towards our DFT code", "charge": 3, "energy_eV": 1.71}, "agreement": {"on_the_sign": "they agree", "spread_as_percent_of_the_mean_size": 14}}, "explaining_quantities": {"about": "These are for the first supercell, and the charges that came out stable, except those whose energy is only an estimate. Each functional relaxes from the last one's structure, and stops once it's predicted to gain under 8 meV more (16 in r²SCAN, after its first step), so distances may be a few hundredths of an Å off its own minimum, or still the last one's. One k-point can split bonds that should be equal, by as much as 6% for a soft centre in a narrow gap, and so a splitting of that size doesn't show a real distortion. A guest's move off its site may be false too. Orbitals are Kohn–Sham ones at the supercell's one k-point, which misses the band edges, and count from that functional's own valence-band top with no correction for the cell's charge, so they aren't transition levels. The nearest atoms needn't all be bonded.", "host_band_edges_on_r²SCAN+rVV10's_structure_with_the_mean_potentials_aligned": {"r²SCAN+rVV10": {"valence_band_top_eV": 0.0, "conduction_band_bottom_eV": 0.66}, "HSE06": {"valence_band_top_eV": -0.18, "conduction_band_bottom_eV": 0.66}}, "host_static_permittivity_in_r²SCAN_principal_values": [23.5, 102.9, 102.9], "r²SCAN+rVV10": {"moments_and_shares": "within VASP's atomic spheres", "by_charge": {"+3": {"nearest_atoms_Å": {"Te": [2.58, 2.63, 2.76, 3.2]}, "largest_move_of_a_host_atom_Å": 0.34, "the_cell's_moment_μB": 0, "highest_filled_orbital": {"eV": -0.33, "percent_on_the_guest": 1}, "lowest_empty_orbital": {"eV": 0.59, "percent_on_the_guest": 16}}, "-1": {"nearest_atoms_Å": {"Te": [2.42, 3.28], "Bi": [2.67, 2.68]}, "largest_move_of_a_host_atom_Å": 1.01, "the_cell's_moment_μB": 0, "highest_filled_orbital": {"eV": 0.25, "percent_on_the_guest": 7}, "lowest_empty_orbital": {"eV": 1.12, "percent_on_the_guest": 0}}}}, "HSE06": {"moments_and_shares": "Hirshfeld's and Voronoi's, in our DFT code", "by_charge": {"+3": {"nearest_atoms_Å": {"Te": [2.51, 2.52, 2.61, 3.22]}, "largest_move_of_a_host_atom_Å": 0.34, "the_cell's_moment_μB": 0, "highest_filled_orbital": {"eV": -0.3, "percent_on_the_guest": 1}, "lowest_empty_orbital": {"eV": 0.95, "percent_on_the_guest": 15}}, "-1": {"nearest_atoms_Å": {"Te": [2.41, 3.32], "Bi": [2.66, 2.67]}, "largest_move_of_a_host_atom_Å": 1.04, "the_cell's_moment_μB": 0, "highest_filled_orbital": {"eV": 0.24, "percent_on_the_guest": 9}, "lowest_empty_orbital": {"eV": 1.4, "percent_on_the_guest": 1}}}}, "DD-RSH-CAM": {"moments_and_shares": "Hirshfeld's and Voronoi's, in our DFT code", "by_charge": {"+3": {"nearest_atoms_Å": {"Te": [2.57, 2.61, 2.74, 3.03, 3.2]}, "largest_move_of_a_host_atom_Å": 0.33, "the_cell's_moment_μB": 0, "highest_filled_orbital": {"eV": -0.35, "percent_on_the_guest": 1}, "lowest_empty_orbital": {"eV": 0.72, "percent_on_the_guest": 16}}, "-1": {"nearest_atoms_Å": {"Te": [2.42, 3.3], "Bi": [2.67, 2.67]}, "largest_move_of_a_host_atom_Å": 1.02, "the_cell's_moment_μB": 0, "highest_filled_orbital": {"eV": 0.2, "percent_on_the_guest": 9}, "lowest_empty_orbital": {"eV": 1.22, "percent_on_the_guest": 1}}}}}, "structure": {"host": {"relaxed_in": "r²SCAN+rVV10", "relaxed_by": "our DFT code", "cell": {"a": 4.395, "c": 31.38}, "sites": [["Bi", "6c", 0, 0, 0.3984], ["Te", "3a", 0, 0, 0], ["Te", "6c", 0, 0, 0.2137]], "starting_structure": "a measured one from the Crystallography Open Database"}, "defect_in_r²SCAN+rVV10": {"supercell_vectors_Å": [[-10.987, 3.806, 0.0], [-2.197, 6.344, -10.46], [-2.197, -8.881, -10.46]], "the_16_nearest_atoms_from_the_guest_by_charge_Å": {"+3": [["Te", 1.68, -1.41, -1.36], ["Te", 1.76, 1.16, 1.57], ["Te", -0.38, 2.32, -1.45], ["Te", -0.43, -2.53, 1.63], ["Te", -2.56, -1.32, -1.39], ["Te", -2.52, 1.28, 1.59], ["Bi", -0.5, -0.09, -3.41], ["Bi", -0.4, -0.04, 3.52], ["Te", 3.99, 2.45, -1.28], ["Bi", 3.97, 0.0, -3.01], ["Te", 4.01, -2.62, 1.49], ["Bi", 1.88, 3.74, -3.11], ["Bi", 4.09, -0.23, 3.28], ["Te", -0.41, 5.05, 1.48], ["Bi", 1.75, 3.88, 3.27], ["Bi", 1.78, -3.88, 3.29]], "-1": [["Te", 1.83, 1.21, 1.03], ["Bi", 1.13, -1.82, -1.6], ["Bi", -1.08, 1.94, -1.51], ["Te", -1.01, -3.11, 0.23], ["Te", -0.85, -0.37, 3.3], ["Te", -3.34, 0.83, 0.27], ["Te", -1.06, -0.41, -3.58], ["Bi", -3.22, -1.72, -1.46], ["Bi", 3.55, 2.14, -1.25], ["Te", 3.29, -2.95, 0.27], ["Te", -0.88, 4.44, 0.37], ["Te", 3.35, -0.39, -3.52], ["Te", 1.29, 3.29, -3.38], ["Te", 3.62, -0.55, 3.32], ["Te", 1.31, 3.46, 3.29], ["Te", 1.22, -4.17, 3.15]]}}}, "notes": {"on all the methods": ["Charges from +3 to −3 were calculated, in a supercell of 50 atoms whose images lie 11.6 Å apart. There, at one mean-value k-point, away from Γ, VASP relaxed 186 defect structures with PBEsol, and then, with r²SCAN+rVV10, the best at each charge that the defect held. A relaxation stops, often at its first step in the second functional, once it is predicted to gain under 4 meV more in the first or 8 meV in the second (16 after its first step), and that gain is counted. One that runs out of steps may have up to 50 meV left. The size correction (after Kumagai and Oba) uses a static permittivity of 23 to 103 by axis. Of the structures in PBEsol, 120 began from random places, at charges of +3, +2, +1, 0 and −1. An earlier best structure at each such charge was also relaxed further in PBEsol, towards a tolerance of 0.2 meV. Where PBEsol left other forms near the best there, the lowest few were relaxed in r²SCAN+rVV10 too. Last, nine in PBEsol began from the best structure of a nearby charge, which led to a lower state at a charge of −3. That stage, with its finds carried to nearby charges, lowered the first supercell's own state by 0.07 eV at +3, 0.22 eV at +2, 0.35 eV at +1 and 0.12 eV at −3. Since the first supercell's size can decide between close structures, three more of them, at charges of +3, 0 and −1, were relaxed in r²SCAN+rVV10 in a larger one too. No clearly lower state came of that.", "Only its likeliest places and some random ones were calculated, so a lower one may have been missed.", "A guest that takes a host atom's site, and leaves that atom between the others, can count as this defect too, but the search often misses such forms. The values aren't compared with those of the two as separate defects, which may cost less.", "Only the nearest neighbours are listed, so longer bonds may be left out.", "Every value leaves out spin–orbit coupling, which in r²SCAN+rVV10 narrows the host's gap by 0.60 eV (88%).", "The host was relaxed with its symmetry kept. On a coarser k-mesh that both codes took, VASP's gap with the supercell's PAW files differs from our DFT code's in HSE06 by −0.060 eV (−7.1%), and in DD-RSH-CAM by −0.023 eV (−3.4%). The conduction-band bottom is set by our DFT code's gap, so depths below it from VASP's cells would change by as much against VASP's own.", "DD-RSH-CAM's share of exact exchange comes from the electronic permittivity in r²SCAN, and wasn't made self-consistent. Fitted to the screening in the random-phase approximation on r²SCAN's bands, its inverse range is 1.16 Å⁻¹.", "Spin–orbit coupling closes the host's gap in r²SCAN, or nearly does, and may invert its bands, so that gap's change may understate how far the edges move.", "The search can still miss a lower structure. In 91 settled defects of a random sample, twelve further random starting structures at each charge that they held lowered the least energy at some Fermi level by over 0.1 eV in 11, in r²SCAN's first supercell. The median of those falls was 0.4 eV (17% of the gap), and the largest 1.9 eV. Counting unstable charges too, 27 of 424 states fell by over 0.1 eV. This record's search had one more round than was tested there, and how often that still misses a structure wasn't measured.", "At a charge of +3, +2, +1 and −3, the search's last stage replaced its earlier state, for a gain of under 0.5 eV. That earlier state could still be the lower in a larger supercell or a hybrid.", "To scale any error here, 0.1 eV is 12% of this crystal's gap in HSE06. The tests and other runs of ours that the methods' notes cite mostly used earlier builds of the programs."], "on r²SCAN+rVV10": ["Aligned by the mean electrostatic potential, HSE06's valence-band top lies 0.18 eV below r²SCAN+rVV10's, and its conduction-band bottom level with r²SCAN+rVV10's, whose gap is 0.66 eV with the supercell's settings. Unless it is said below, a deep level stays put while those edges move, so its depth changes by that edge's shift.", "With r²SCAN+rVV10, VASP also relaxed the states that are stable or nearly so in a larger supercell, of 95 atoms whose images lie 15.2 Å apart, and corrected them likewise. That changed their energies by −0.18 eV at +3, −0.07 eV at +2, +0.05 eV at +1, −0.13 eV at 0 and −0.19 eV at −1. In that cell they and the perfect crystal were last relaxed with four k-points in place of one, which by itself changed their energies by up to 0.22 eV. The results include those changes, while the structures and the relaxation that follows a capture are the first cell's. Any other charge takes the change of the nearest one that was repeated. Counting from the valence-band top, the first cell alone gave (+3/+1) at 0.41 eV; (+1/−1) at 0.56 eV. A still larger cell might move the formation energy by up to as much again, either way.", "The level (+3/−1) takes more than one electron at once (negative U), and there the charge +2 lies 0.13 eV higher, +1 lies 0.09 eV higher and 0 lies 0.05 eV higher.", "At a charge of −1, it has 1 Te at 2.42 Å and 2 Bi at 2.68 Å, and one Te atom has moved 1.0 Å away from it, and two Te have formed a bond of 3.23 Å.", "At a charge of +1 it or the atoms near it can rearrange, but the best such structure that was found misses being stable by 0.09 eV where it comes nearest: it has 2 Te at 2.55 to 2.64 Å and 1 Bi at 2.71 Å.", "At a charge of −1 the defect can capture a hole from the valence-band top, which frees 0.43 eV. The atoms then move, by 2.5 amu^½ Å in mass-weighted distance, and give 0.10 eV to phonons, so the emission peaks at 0.33 eV. Of that relaxation, 0.04 eV is the correction for the cell's size, mostly for the ions' polarisation beyond it. The motion and its forces are only those within the cell. They relax too little within the cell for the phonons' energy to be told from noise, but by a classical estimate the band is 0.17 eV wide at half its height at 300 K. As it came, that energy is 18 meV, for a Huang–Rhys factor of 5.6, which is only for information. The two states' parabolas cross 0.27 eV up, which is the classical barrier to capture without light. Any error in HSE06's gap passes into these energies. This capture is at the level (0/−1), 0.43 eV above the valence-band top and 0.41 eV below the conduction-band bottom. That isn't among the levels above, since the state at a charge of 0 misses being stable by 0.05 eV where it comes nearest. In that state, with one unpaired electron and 31% of the atoms' spin on one Te, it has 1 Te at 2.42 Å and 2 Bi at 2.73 Å, and one Te atom has moved 1.0 Å away from it, and two Te have formed a bond of 3.22 Å. With so little relaxation the barrier can't be told from noise either. In our tests of an earlier version of this method in GaN, emission peaks were 0.15 to 0.9 eV too low, or 4 to 26% of its gap.", "The search stops at a charge of +3, though the defect may have more electrons to lose. So a level may be missing, and the formation energy too high where the Fermi level is low.", "At a charge of −3, where it isn't stable, the last carriers may be the band's own, which only so small a cell holds near the defect.", "The chemical potentials rest on energies at 0 K in r²SCAN+rVV10, by our DFT code, of the elements, the host and any competing phases, each relaxed within its symmetry and searched for lower magnetic states in small cells. Those phases were picked from lists of known and predicted crystals by earlier calculations and learned potentials' estimates, so one may have been missed. Unmeasured cells that seem to be only the host with a little of the guest weren't counted."], "on HSE06": ["Our DFT code then relaxed the perfect cell and eight of the defect's structures in HSE06, on the same lattice but without dispersion forces. The perfect cell's atoms moved by up to 0.03 Å, which gained 0.03 eV, and the defect's structures were given the same moves beforehand. The valence-band top and the gap of 0.86 eV are HSE06's by our DFT code for the crystal's own cell, whose atoms were relaxed likewise, but on a k-mesh and with its symmetry kept. That widened the gap by 0.02 eV.", "At each structure's end our DFT code searched for a lower electronic state, with the net spin free. The atoms were held in that search, so it can miss a state that is lower only once they have moved. For the states that count it found none more than 0.03 eV lower.", "At a charge of +3 the defect was also relaxed from the structure and spin that it has in DD-RSH-CAM, which gave no clearly lower state that it holds tightly.", "With r²SCAN+rVV10, VASP also relaxed the states that are stable or nearly so in a larger supercell, of 95 atoms whose images lie 15.2 Å apart, and corrected them likewise. That changed their energies by −0.18 eV at +3, −0.07 eV at +2, +0.05 eV at +1, −0.13 eV at 0 and −0.19 eV at −1. In that cell they and the perfect crystal were last relaxed with four k-points in place of one, which by itself changed their energies by up to 0.22 eV. HSE06 wasn't run in that cell, and its energies at those charges are given the same changes. Any other charge takes the change of the nearest one that was repeated.", "As the Fermi level rises through the gap, the defect's charge goes from +3 to −1. (+3/−1) lies 0.49 eV above the valence-band top and 0.37 eV below the conduction-band bottom. It takes more than one electron at once (negative U), and there the charge +2 lies 0.20 eV higher, +1 lies 0.14 eV higher and 0 lies 0.13 eV higher.", "Counting from the valence-band top, the study from r²SCAN+rVV10's energies, in HSE06's gap of 0.84 eV on r²SCAN's structure, has (+3/−1) at 0.48 eV.", "At a charge of −1, it has 1 Te at 2.41 Å and 2 Bi at 2.66 Å, and one Te atom has moved 1.0 Å away from it, and two Te have formed a bond of 3.26 Å. At a charge of +3, it has 3 Te at 2.51 to 2.61 Å.", "At a charge of +1 it can rearrange, but the best such structure that was found misses being stable by 0.14 eV where it comes nearest: it has 2 Te at 2.53 to 2.62 Å and 1 Bi at 2.69 Å.", "The defect's own relaxation in HSE06 gained 0.09 eV at +3, 0.04 eV at +2, 0.03 eV at +1, 0.02 eV at 0, 0.03 eV at −1 and 0.03 eV at −3.", "The following capture's numbers are only for information, and aren't settled, since one of its two states isn't counted as stable. At a charge of 0 the defect can capture an electron from the conduction-band bottom, which frees 0.50 eV. The atoms then move, by 2.5 amu^½ Å in mass-weighted distance, and give 0.13 eV to phonons, so the emission peaks at 0.37 eV. Of that relaxation, 0.04 eV is the correction for the cell's size, mostly for the ions' polarisation beyond it. The motion and its forces are only those within the cell. By the forces that set off that motion, the phonons' mean energy is 17 meV, and so the Huang–Rhys factor is 7.6. That makes the band 0.11 eV wide at half its height in the cold, and 0.20 eV at 300 K. The two states' parabolas cross 0.26 eV up, which is the classical barrier to capture without light. Any error in HSE06's gap passes into these energies. This capture is at the level (0/−1), 0.37 eV above the valence-band top and 0.50 eV below the conduction-band bottom. That isn't among the levels above, since the state at a charge of 0 misses being stable by 0.13 eV where it comes nearest. In that state, with one unpaired electron and 32% of the atoms' spin on one Te, it has 1 Te at 2.40 Å and 2 Bi at 2.72 Å, and one Te atom has moved 1.1 Å away from it, and two Te have formed a bond of 3.24 Å.", "The search stops at a charge of +3, though the defect may have more electrons to lose. So a level may be missing where the Fermi level is low."], "on DD-RSH-CAM": ["Our DFT code then relaxed the perfect cell and eight of the defect's structures in DD-RSH-CAM, on the same lattice but without dispersion forces. The perfect cell's atoms hardly moved. The valence-band top and the gap of 0.70 eV are DD-RSH-CAM's by our DFT code for the crystal's own cell, whose atoms were relaxed likewise, but on a k-mesh and with its symmetry kept. That hardly changed the gap. DD-RSH-CAM's share of exact exchange falls from 100% at short range to 4% at long range, which is the inverse of the crystal's electronic permittivity, and is half way between at 0.4 Å.", "At each structure's end our DFT code searched for a lower electronic state, with the net spin free. The atoms were held in that search, so it can miss a state that is lower only once they have moved. For the states that count it found none more than 0.03 eV lower.", "At a charge of +3 the defect was also relaxed from the structure and spin that it has in HSE06, which gave no clearly lower state that it holds tightly.", "With r²SCAN+rVV10, VASP also relaxed the states that are stable or nearly so in a larger supercell, of 95 atoms whose images lie 15.2 Å apart, and corrected them likewise. That changed their energies by −0.18 eV at +3, −0.07 eV at +2, +0.05 eV at +1, −0.13 eV at 0 and −0.19 eV at −1. In that cell they and the perfect crystal were last relaxed with four k-points in place of one, which by itself changed their energies by up to 0.22 eV. DD-RSH-CAM wasn't run in that cell, and its energies at those charges are given the same changes. Any other charge takes the change of the nearest one that was repeated.", "As the Fermi level rises through the gap, the defect's charge goes from +3 to −1. (+3/−1) lies 0.37 eV above the valence-band top and 0.33 eV below the conduction-band bottom. It takes more than one electron at once (negative U), and there the charge +2 lies 0.17 eV higher, +1 lies 0.09 eV higher and 0 lies 0.08 eV higher.", "Counting from the valence-band top, the study from r²SCAN+rVV10's energies, in HSE06's gap of 0.8 eV, has (+3/−1) at 0.48 eV. That puts (+3/−1) 0.36 eV below HSE06's conduction-band bottom.", "At a charge of −1, it has 1 Te at 2.42 Å and 2 Bi at 2.67 Å, and one Te atom has moved 1.0 Å away from it, and two Te have formed a bond of 3.23 Å. At a charge of +3, it has 4 Te at 2.57 to 3.03 Å.", "At a charge of +1 it can rearrange, but the best such structure that was found misses being stable by 0.09 eV where it comes nearest: it has 2 Te at 2.53 to 2.63 Å and 1 Bi at 2.70 Å.", "The defect's own relaxation in DD-RSH-CAM gained 0.02 eV at +3, 0.01 eV at +2, 0.01 eV at +1, 0.01 eV at 0, 0.01 eV at −1 and 0.01 eV at −3.", "The following capture's numbers are only for information, and aren't settled, since one of its two states isn't counted as stable. At a charge of 0 the defect can capture an electron from the conduction-band bottom, which frees 0.41 eV. The atoms then move, by 2.5 amu^½ Å in mass-weighted distance, and give 0.11 eV to phonons, so the emission peaks at 0.30 eV. Of that relaxation, 0.04 eV is the correction for the cell's size, mostly for the ions' polarisation beyond it. The motion and its forces are only those within the cell. They relax too little within the cell for the phonons' energy to be told from noise, but by a classical estimate the band is 0.18 eV wide at half its height at 300 K. As it came, that energy is 17 meV, for a Huang–Rhys factor of 6.7, which is only for information. The two states' parabolas cross 0.21 eV up, which is the classical barrier to capture without light. Any error in DD-RSH-CAM's gap passes into these energies. This capture is at the level (0/−1), 0.28 eV above the valence-band top and 0.41 eV below the conduction-band bottom. That isn't among the levels above, since the state at a charge of 0 misses being stable by 0.08 eV where it comes nearest. In that state, with one unpaired electron, it has 1 Te at 2.41 Å and 2 Bi at 2.72 Å, and one Te atom has moved 1.0 Å away from it, and two Te have formed a bond of 3.21 Å.", "The search stops at a charge of +3, though the defect may have more electrons to lose. So a level may be missing where the Fermi level is low."]}, "run_times": ["HSE06 single point, with a search for lower states, in our DFT code, 2 runs (50 to 51 atoms): 195 to 214 s each on 8 vCPUs (AMD EPYC).", "HSE06 relaxation, with a search for lower states, in our DFT code (50 atoms): 16 s on one H200.", "HSE06 band edges of the host in our DFT code, 2 runs (5 atoms): 8 to 13 s each on 16 vCPUs (AMD EPYC, Intel Xeon).", "HSE06 relaxation of the host's own cell in our DFT code (5 atoms): 56 s on 8 vCPUs (Intel Xeon).", "HSE06 relaxation, with a search for lower states, in our DFT code, 8 runs (51 atoms): 267 to 2,238 s each on 8 vCPUs (AMD EPYC, Intel Xeon).", "DD-RSH-CAM single point, with a search for lower states, in our DFT code, 2 runs (50 to 51 atoms): 223 to 228 s each on 8 vCPUs (AMD EPYC, Intel Xeon).", "DD-RSH-CAM relaxation, with a search for lower states, in our DFT code, 9 runs (50 to 51 atoms): 136 to 2,010 s each on 8 vCPUs (AMD EPYC, Intel Xeon).", "DD-RSH-CAM band edges of the host in our DFT code (5 atoms): 8 s on 16 vCPUs (AMD EPYC).", "DD-RSH-CAM relaxation of the host's own cell in our DFT code (5 atoms): 15 s on 8 vCPUs (AMD EPYC).", "HSE06 single point of a reference in our DFT code (4 atoms): 9 s on 8 vCPUs (AMD EPYC).", "r²SCAN+rVV10 single point, with a search for lower states, in our DFT code, 3 runs (50 to 51 atoms): 40 to 190 s each on 8 vCPUs (AMD EPYC, Intel Xeon).", "r²SCAN+rVV10 single point of a reference in our DFT code (4 atoms): 6 s on 8 vCPUs (Intel Xeon)."]}